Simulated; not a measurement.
{"formula": "Ba4MgZn", "space_group": "P4/mmm", "property": "relaxed structure and formation energy", "method": {"name": "r²SCAN", "program": "dft", "known_error": "On alloys and other crystals with few anions or none in our tests, it missed measured formation enthalpies by 0.05 eV per atom and volumes by 1.5% on average. Its competing phases and elements may have used any of our builds. Put on one zero, their energies agreed within 0.13 meV per atom in nine of ten, but about one magnetic run in fifty ended in another state."}, "notes": ["A learned potential took the relaxation's first steps, and DFT finished it. No distortion of lower symmetry was looked for, except any that an order of spins or orbitals brings, so the crystal may be unstable against one.", "The hull is built from a list of measured and predicted phases of these elements, in the same method. Most of those were relaxed by a learned potential and then loosely by DFT, which in a few left the potential's cell as it was.", "The states at the Fermi level are averaged over about 0.1 eV.", "A label such as Ba1 counts that element's sites, in the structure's order.", "The formation energy is relative to bcc Ba, hcp Mg and hcp Zn.", "Our list of phases has no other structure of this formula, so none was compared."], "caution": "Some of these results are doubtful; see the notes after them.", "values": {"formation_energy_eV_per_atom": -0.09, "energy_above_hull_meV_per_atom": 9, "cohesive_energy_eV_per_atom": 1.98, "band_gap_eV": 0.0, "states_at_fermi_level_per_eV_per_atom": 0.95, "unenhanced_sommerfeld_coefficient_mJ_per_K2_per_mol_of_atoms": 2.23, "density_g_per_cm3": 3.75, "volume_Å3_per_atom": 47.11, "magnetic_order": "ferrimagnetic", "kind_of_order_is_decided_in_this_method": true, "net_moment_μB_per_formula_unit": 0.02, "dimensions_of_bonding": 3, "is_polar": false, "nearest_neighbours_Å": {"Ba–Zn": 3.54, "Ba–Mg": 3.73}, "neighbours": {"Ba1": "4 Zn at 3.54 Å and 9 Ba (1 at 3.79, 4 at 4.23 and 4 at 4.81 Å)", "Ba2": "4 Mg at 3.73 Å and 9 Ba (4 at 4.23, 1 at 4.44 and 4 at 4.81 Å)", "Mg": "8 Ba at 3.73 Å", "Zn": "8 Ba at 3.54 Å [cube]"}, "lowest_mixture_of_other_formulas": [{"formula": "Ba2Zn", "space_group": "I4/mmm", "share_of_atoms": 0.5, "formation_energy_eV_per_atom": -0.149, "structure_is_from": "the Materials Project"}, {"formula": "BaMg2", "space_group": "P6_3/mmc", "share_of_atoms": 0.25, "formation_energy_eV_per_atom": -0.097, "structure_is_from": "the Materials Project"}, {"formula": "Ba", "share_of_atoms": 0.25}], "energy_above_that_mixture_meV_per_atom": 9}, "structure": {"cell": {"a": 4.233, "c": 15.773}, "sites": [["Ba", "2g", 0, 0, 0.3799], ["Ba", "2h", 0.5, 0.5, 0.1409], ["Mg", "1a", 0, 0, 0], ["Zn", "1d", 0.5, 0.5, 0.5]], "relaxed_in": "r²SCAN", "before_relaxation": {"source": "a calculated one from the Open Quantum Materials Database", "space_group": "P4/mmm", "cell": {"a": 4.262, "c": 15.264}, "sites": [["Ba", "2g", 0, 0, 0.3751], ["Ba", "2h", 0.5, 0.5, 0.1432], ["Mg", "1a", 0, 0, 0], ["Zn", "1d", 0.5, 0.5, 0.5]]}}, "notes_on_the_results": {"notes": ["The relaxed crystal is itself among the listed phases, one from OQMD.", "DFT often gives a metal weak moments that the real one lacks, so this one's may not be real."]}, "run_times": {"relaxation_and_ground_state": ["The learned potential PET-MAD, first guess at the structure, which DFT may not use (6 atoms): 15 s on 4 vCPUs (AMD EPYC).", "r²SCAN single point, 4 runs (6 atoms): from 8 s (144 k-points, light settings) to 33 s (144 k-points, spin-polarised, light settings) on 4 vCPUs (AMD EPYC), summing to 95 s.", "r²SCAN relaxation, 4 runs (6 atoms): from 8 s (243 k-points, 4 steps) to 37 s (324 k-points, spin-polarised, 4 steps) on 16 vCPUs (AMD EPYC), summing to 84 s.", "r²SCAN single point with band energies (6 atoms, 324 k-points, bands at 102 k-points, spin-polarised): 18 s on 16 vCPUs (AMD EPYC).", "Together these used 35 vCPU-minutes."]}}